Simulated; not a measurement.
{"formula": "V3Mn4Ga", "space_group": "Pmmm", "property": "magnetic moments under pressure", "method": {"name": "r²SCAN, from cells of slightly less and more volume with the shape and atoms relaxed, at 0 K", "program": "dft", "known_error": "In our tests of r²SCAN on three strongly magnetic metals, the net moment's fall with pressure was within 12% of the measured one in two of them, but three times too small in YFe₂, and in 29 crystals whose d ln m/d ln V was 1 or more, another meta-GGA found no magnetic order in half, and typically differed by a factor of two in the rest."}, "notes": ["r²SCAN can give V, Cr or Mn moments that are too large, or that the real metal lacks, and may then make it far too soft. In one test, on ten metals in which a third or more of the atoms were of those elements and had at least 1 μB, three bulk moduli were 24 to 43% below the measured ones, and the rest within 18%.", "The remaining notes are on the crystal's structure and ground state.", "r²SCAN can give a metal moments that are too large, or that the real one lacks, and can choose the wrong order.", "r²SCAN's large moments on V or Mn made several metals' volumes over 5% too large in our tests."], "structure": {"cell": {"a": 3.046, "b": 4.223, "c": 8.448}, "sites": [["V", "1a", 0, 0, 0], ["V", "2r", 0, 0.5, 0.2559], ["Mn", "1f", 0.5, 0.5, 0], ["Mn", "1h", 0.5, 0.5, 0.5], ["Mn", "2s", 0.5, 0, 0.2466], ["Ga", "1c", 0, 0, 0.5]], "relaxed_in": "r²SCAN", "starting_structure": "a calculated one from the Alexandria database"}, "values": {"log_moment_slope_with_log_volume": 1.35, "hydrostatic_bulk_modulus_GPa": 93.6}, "ground_state": {"method": "r²SCAN", "program": "dft", "energy_above_hull_meV_per_atom": 4, "magnetic_order": "ferrimagnetic"}, "notes_on_the_results": {"notes": ["With 2% less and more volume (steps of 0.02 in ln V), and the shape and atoms relaxed, in the same magnetic order, the pressure changes by +1.94 and −1.81 GPa, which is a bulk modulus of 93.6 GPa. Each 1% of volume changes a by 0.33%, b by 0.34% and c by 0.33%.", "The integral of the spin density's size, which is 2.54 μB per atom, changes by −2.81% when squeezed and by +2.61% when stretched, so d ln m/d ln V is 1.35. The net moment changes by −0.092 and +0.097 μB per formula unit."]}, "run_times": {"this_property": ["r²SCAN relaxation in a fixed cell, 8 runs (8 atoms, 800 k-points, spin-polarised): from 15 s (1 step) to 26 s (3 steps) on 16 vCPUs, summing to 2.8 min."]}}